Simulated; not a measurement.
{"formula": "C14H14CoN2O4", "space_group": "P-1", "property": "band gap", "method": {"name": "HSE06, without phonons or spin–orbit coupling", "program": "dft", "known_error": "In our tests on 44 magnetic insulators of 3d metals, HSE06 missed the measured gap, mostly an edge of absorption, by 0.7 eV on average, and was usually too wide."}, "notes": ["Whether the gap is direct is judged in the zone of the magnetic cell, which is twice as large as the crystal's primitive cell and folds its bands.", "Excitations within a partly filled d shell can absorb light far below this gap.", "The remaining notes are on the crystal's structure and ground state.", "r²SCAN+rVV10 can choose the wrong magnetic order, or give one to a crystal that really has none."], "structure": {"cell": {"a": 7.8, "b": 8.944, "c": 10.484, "alpha": 109.18, "beta": 99.83, "gamma": 99.99}, "sites": [["N", "2i", 0.158, 0.176, 0.3344], ["N", "2i", 0.1712, 0.7969, 0.9698], ["H", "2i", -0.0183, 0.6262, 0.9964], ["H", "2i", 0.0382, 0.5951, 0.2235], ["H", "2i", 0.0323, 0.9752, 0.6209], ["H", "2i", 0.0439, 0.7678, 0.4014], ["H", "2i", 0.3131, 0.3641, 0.8852], ["H", "2i", 0.3418, 0.3474, 0.3042], ["H", "2i", 0.3489, 0.5725, 0.5186], ["H", "2i", 0.3647, 0.7453, 0.7034], ["H", "2i", 0.3655, 0.9449, 0.9227], ["H", "2i", 0.3454, 0.1199, 0.6165], ["H", "2i", 0.4199, 0.4162, 0.0649], ["H", "2i", 0.4777, 0.2657, 0.9339], ["H", "2i", 0.4888, 0.8356, 0.4731], ["H", "2i", 0.4927, 0.6897, 0.3137], ["Co", "2i", 0.1672, 0.984, 0.155], ["C", "2i", 0.0458, 0.266, 0.5387], ["C", "2i", 0.0513, 0.148, 0.4159], ["C", "2i", 0.0534, 0.5227, 0.8031], ["C", "2i", 0.0635, 0.6466, 0.927], ["C", "2i", 0.1559, 0.4239, 0.5826], ["C", "2i", 0.1607, 0.5523, 0.7153], ["C", "2i", 0.2261, 0.1855, 0.9717], ["C", "2i", 0.2604, 0.3279, 0.3741], ["C", "2i", 0.2629, 0.4531, 0.4948], ["C", "2i", 0.2749, 0.7084, 0.7615], ["C", "2i", 0.2762, 0.8247, 0.8873], ["C", "2i", 0.3669, 0.3178, 0.9633], ["C", "2i", 0.388, 0.887, 0.293], ["C", "2i", 0.4844, 0.1793, 0.6287], ["O", "2i", 0.0948, 0.1108, 0.8674], ["O", "2i", 0.2215, 0.8452, 0.2845], ["O", "2i", 0.2499, 0.1572, 0.0824], ["O", "2i", 0.4446, 0.9816, 0.2343]], "relaxed_in": "r²SCAN+rVV10", "starting_structure": "a measured one from the Crystallography Open Database"}, "values": {"band_gap_eV": 2.91, "gap_type": "indirect", "least_direct_gap_eV": 2.94}, "ground_state": {"method": "r²SCAN+rVV10", "program": "dft", "energy_above_hull_meV_per_atom": 165, "band_gap_eV": 1.21, "magnetic_order": "antiferromagnetic"}, "notes_on_the_results": {"notes": ["The remaining notes are on the crystal's structure and ground state.", "Its volume ends 5% smaller than in the measured structure from which it began. The calculation leaves out thermal and zero-point expansion."]}, "run_times": {"this_property": ["HSE06 single point with band energies (140 atoms, 4 k-points, bands at 1 k-point, spin-polarised): 2.0 min on 32 vCPUs (AMD EPYC)."]}}